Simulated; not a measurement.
{"formula": "BaSrCa14", "space_group": "Amm2", "property": "orbital make-up of the electronic states", "method": {"name": "r²SCAN, with Löwdin's projections of the states", "program": "our DFT code", "known_error": "In our tests on 61 crystals, our DFT code and VASP agreed within 0.05 eV on a centre and 1 point on a share nine times in ten, but another choice of orbitals often changes a share by 10 to 60% of itself, and typically moves a centre by 0.1 eV, or by 0.3 for an early metal's d and 0.7 for a metal's p."}, "notes": ["Our DFT code projects the states on free atoms' orbitals, made orthogonal by Löwdin's method, and our own script averages over energy, so counts and shares are approximate."], "caution": "Some of these results are doubtful; see the notes after them.", "structure": {"cell": {"a": 13.035, "b": 8.002, "c": 13.886}, "sites": [["Ba", "2a", 0, 0, 0], ["Sr", "2a", 0, 0, 0.4997], ["Ca", "2b", 0.5, 0, 0.3318], ["Ca", "2b", 0.5, 0, 0.8311], ["Ca", "4c", 0.2505, 0, 0.6677], ["Ca", "4c", 0.2533, 0, 0.1683], ["Ca", "4d", 0, 0.2503, 0.751], ["Ca", "4e", 0.5, 0.2489, 0.5839], ["Ca", "8f", 0.2577, 0.2488, 0.4151]], "relaxed_in": "r²SCAN", "starting_structure": "a calculated one from the Alexandria database"}, "values": {"filled_shells": null, "shares_at_the_fermi_level_percent": null}, "ground_state": {"method": "r²SCAN", "program": "our DFT code", "energy_above_hull_meV_per_atom": 12, "magnetic_order": "ferromagnetic"}, "notes_on_the_results": {"notes": ["A run for this analysis departs from the ground state's: a moment differs by 0.88 μB. So one of the two isn't converged, or they are in different states. For that reason its figures, which follow, don't count as the crystal's values. Filled states per atom, of the shells that this analysis covers, with their centre, and in brackets their mean energies around the 10% and the 90% mark: Ba 5p, 6.0 electrons at −14.33 eV (−14.37 to −14.29). Energies are from the Fermi level, and states are counted down to −17 eV. A shell may have gaps between its marks, and a little weight in a distant band can pull either one far out.", "A run for this analysis departs from the ground state's: a moment differs by 0.88 μB. So one of the two isn't converged, or they are in different states. For that reason its figures, which follow, don't count as the crystal's values. States at the Fermi level, per eV and per atom of each element: Ba 5d 1.459, Sr 4d 1.038 and Ca 3d 0.609. So the states there are 10% Ba 5d, 7% Sr 4d, 57% Ca 3d and 27% in other orbitals. The d shells of Ba, Sr and Ca are wide enough to take in part of their neighbours' states, so their shares can be too high. All the states, of both spins, per eV and atom: 0.939 at the Fermi level. Below it they average 1.072 over 0.3 eV and 0.800 over 1.5 eV, and above it 1.457 and 1.648. Within 1.5 eV of the Fermi level, and averaged over about 0.1 eV, that density is highest (2.05) at +1.35 eV. It is lowest (0.57) at −1.25 eV.", "The remaining notes are on the crystal's structure and ground state.", "DFT often gives a metal weak moments that the real one lacks, so this one's may not be real."]}, "run_times": {"this_property": ["Our DFT code, r²SCAN single point with density of states, 8 runs (16 atoms, 500-point k-mesh for the density of states, spin-polarised): from 8.0 min (75 k-points) to 21 min (256 k-points) on 16 vCPUs (AMD EPYC), summing to 1.9 h.", "Of these, the runs added for the analysis of the shells (methods run: r²SCAN) used 16 vCPU-hours.", "Of these, the runs added for the analysis of the Fermi level (methods run: r²SCAN) used 15 vCPU-hours.", "A calculation may also rest on runs that weren't added for it."]}}